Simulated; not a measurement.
{"formula": "Y2ZrIn3", "space_group": "P4/mmm", "property": "Bader charges", "method": {"name": "r²SCAN, with Bader's analysis of the density", "program": "our DFT code", "known_error": "In our tests on over 100 crystals, our DFT code's and VASP's mean charges of an element differed by 0.01 e in the median, and by about 0.3 e at most, in perchlorates, where our DFT code's match a calculation with all the electrons."}, "notes": ["Sites are numbered by element in the order of the structure's list, and are given only where an element's atoms differ by 0.05 e or more.", "A Bader charge is not an oxidation state: in a salt it's usually smaller, and in an alloy it also counts how the atoms share the space.", "Our own script averages the atoms' charges, and gives any maximum of the density on a bond between two like atoms of a non-metal or metalloid to those atoms.", "Electrons between the atoms, as in an electride, count as an atom's unless the density has a maximum there.", "The remaining notes are on the crystal's structure and ground state.", "r²SCAN can give a metal moments that are too large, or that the real one lacks, and can choose the wrong order."], "caution": "The crystal's structure or ground state is in some doubt; see the notes after the results.", "structure": {"cell": {"a": 3.324, "c": 13.37}, "sites": [["Y", "2g", 0, 0, 0.3278], ["Zr", "1a", 0, 0, 0], ["In", "1d", 0.5, 0.5, 0.5], ["In", "2h", 0.5, 0.5, 0.1566]], "relaxed_in": "r²SCAN", "starting_structure": "a calculated one from the Alexandria database"}, "values": {"mean_charges_e": {"Y": 1.28, "Zr": 0.91, "In": -1.16}, "charges_of_unlike_sites_e": {"In1": -1.26, "In2": -1.1}, "mean_basin_volumes_Å3": {"Y": 18.4, "Zr": 19.4, "In": 30.5}}, "ground_state": {"method": "r²SCAN", "program": "our DFT code", "energy_above_hull_meV_per_atom": 36, "magnetic_order": "antiferromagnetic", "kind_of_order_is_decided_in_this_method": false}, "notes_on_the_results": {"notes": ["The remaining notes are on the crystal's structure and ground state.", "The magnetic order is undecided, since the lowest states are too close to rank with confidence."]}, "run_times": {"this_property": ["Our DFT code, r²SCAN single point with Bader charges (6 atoms, 576 k-points, spin-polarised): 90 s on 4 vCPUs (AMD EPYC)."]}}